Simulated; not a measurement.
{"formula": "CoInF5", "space_group": "C2/c", "property": "band gap", "method": {"name": "HSE06, without phonons or spin–orbit coupling", "program": "dft", "known_error": "In our tests on 44 magnetic insulators of 3d metals, HSE06 missed the measured gap, mostly an edge of absorption, by 0.7 eV on average, and was usually too wide."}, "notes": ["Whether the gap is direct is judged in the zone of the magnetic cell, which is twice as large as the crystal's primitive cell and folds its bands.", "Excitations within a partly filled d shell can absorb light far below this gap.", "HSE06 with spin–orbit coupling isn't set up here for magnets.", "Spin–orbit coupling, which is left out, may change this gap.", "The remaining notes are on the crystal's structure and ground state.", "r²SCAN+U can choose the wrong magnetic order, or give one to a crystal that really has none."], "values": {"band_gap_eV": 3.78, "gap_type": "indirect", "least_direct_gap_eV": 3.81, "band_gap_with_spin_orbit_eV": null, "sizes_of_the_largest_moments_within_atomic_spheres_μB": {"Co": 2.64}}, "structure": {"cell": {"a": 8.71, "b": 6.543, "c": 7.299, "beta": 113.6}, "sites": [["Co", "4a", 0, 0, 0], ["In", "4e", 0, 0.4513, 0.25], ["F", "4e", 0, 0.1237, 0.25], ["F", "8f", 0.015, 0.3152, 0.9618], ["F", "8f", 0.2469, 0.0408, 0.6348]], "relaxed_in": "r²SCAN+U (U = 2.3 eV on Co)", "starting_structure": "a calculated one from the Alexandria database"}, "ground_state": {"method": "r²SCAN+U", "program": "dft", "energy_above_hull_meV_per_atom": 32, "band_gap_eV": 2.9, "magnetic_order": "antiferromagnetic"}, "run_times": {"this_property": ["HSE06 single point with band energies (28 atoms, 24 k-points, bands at 4 k-points, spin-polarised): 2.0 min on 16 vCPUs (AMD EPYC)."]}}